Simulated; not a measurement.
{"molecule": "SOCl", "what": "The cross section and rate for the ionisation of chlorooxosulfur by electrons, with its polarisability, in the gas", "formula": "ClOS", "about": "Each species is calculated as one molecule in vacuum, in its lowest form found. Molecules are chosen to fill series, and some have never been made.", "series": ["The ions of MOCl, in the gas", "The ions of S(O)X, in the gas", "The ions of SOₙCl, in the gas", "The ions of SOClₙ, in the gas"], "method": {"structure": "The lowest form found of the neutral, a doublet, from starts that the learned potential OrbMol-v2 proposed. It was relaxed in ωB97X-D3(BJ), in PySCF.", "cross_section": "The binary-encounter-Bethe (BEB) model of Kim and Rudd (Phys. Rev. A 50, 3954), a formula with no fitted constant, on the binding and kinetic energies of Hartree–Fock orbitals from PySCF 2.15.1. Those are in def2-TZVP. The level with the largest share (90%) of the orbital that ωB97X-D3(BJ)'s ion lacks is moved to ωB97M-V's vertical ionisation energy, as is any that lies above that, and the others keep Hartree–Fock's energies, which are often too deep. The rates depend strongly on those levels, so they're rougher than the peak. It's the total over all the ions that a collision gives, but leaves out excitation followed by autoionisation. Orbitals of like energies are listed together. Atoms beyond Ne have that basis uncontracted, and SBKJC core potentials, after Huo and Kim (Chem. Phys. Lett. 319, 576). Ionisation from those cores is left out.", "on_G₀W₀'s_levels": "The same sum, on ωB97X-D3(BJ)'s orbitals in that basis, with their binding energies from PySCF's G₀W₀ (density-fitted, by analytic continuation), and with no level moved. Each estimates a band of the photoelectron spectrum, without spin–orbit coupling, though beyond about 20 eV a real band often breaks up into satellites. Levels that DFT puts deeper than 40 eV only keep DFT's energies, and are marked so. A level's make-up is Löwdin's, in the free atoms' orbitals. Each spin has levels of its own, which only roughly stand for the ion's multiplets.", "dipole_and_polarisability": "ωB97M-V without its VV10 term, in PySCF, with all electrons in x2c-TZVPPall and diffuse functions. The polarisability is the electronic part alone, from the dipole in small static fields."}, "checks_against_measurements": ["On 13 measured peak cross sections of main-group molecules (etchants, CO2 and halides of Si, Ga, Ge and Sn), BEB on Hartree–Fock's levels is off by a mean of 1.54 Å² (20.6%), and it misses the limits that were set beforehand (20% in values, 50% in their differences, and 85% of those with the right sign). Its mean signed error is -9.8%, and its largest is 3.71 Å². Its differences between related molecules are 38% off, and 10 of the 11 that are clearly not zero have the right sign. On those 13, BEB on G₀W₀'s levels is off by 22.7%, and misses the limits too. On 7 more (alcohols, oxides of nitrogen and C2H2), which are too few to judge, the two are off by 12.5% and 20.6%, or 16.1% and 19.5% with a rough value for SiMe4.", "The rates, and the cross sections away from the peak, aren't checked.", "On 240 measured photoelectron bands up to 20 eV, of 50 small closed-shell molecules with no metal (matched in order), G₀W₀ is off by a mean of 0.24 eV (1.6%) and at most 1.0 eV, which passes the limit of 3% that was set beforehand. On 58 measured first bands of closed shells, many with heavy atoms, G₀W₀ is off by a mean of 0.15 eV (1.3%) and at most 0.5 eV, which passes the limit of 3% that was set beforehand. Radicals' aren't checked.", "On 16 measured polarisabilities (of hydrides, halides, three metallocenes and OsO4), ωB97M-V is off by a mean of 0.31 Å³ (3.6%), which passes the limit of 6% that was set beforehand, as do its trends. It had no case like this one, so this counts as unchecked."], "vertical_ionisation_energy_eV": {"ωB97M-V": 9.72, "PBE0-D3(BJ)": 9.86, "r²SCAN-D4": 9.72, "B2GP-PLYP-D3(BJ)": 9.65, "CCSD(T)": 9.6}, "Hartree–Fock_orbitals_[binding_eV,kinetic_eV,electrons]": [[11.0, 34.1, 1, "moved to the ionisation energy"], [12.6, 31.8, 1], [12.7, 40.2, 1], [13.3, 29.1, 1], [13.3, 34.0, 2], [14.5, 30.0, 1], [14.9, 26.6, 1], [16.9, 42.2, 1], [17.7, 42.4, 2], [18.3, 46.1, 1], [18.9, 48.6, 1], [23.2, 34.7, 1], [24.9, 31.4, 1], [31.3, 17.4, 2], [38.2, 58.8, 1], [39.8, 65.1, 1], [561.1, 794.6, 2]], "BEB_cross_section_Å²": {"10 eV": 0.0181, "12 eV": 0.158, "15 eV": 0.7, "20 eV": 2.15, "30 eV": 4.44, "50 eV": 6.49, "70 eV": 7.03, "100 eV": 6.96, "200 eV": 5.62, "500 eV": 3.33, "1000 eV": 2.03}, "its_peak": {"eV": 80, "Å²": 7.07}, "BEB_rate_coefficient_for_Maxwellian_electrons_m³_per_s": {"kT = 2 eV": {"value": 1.1e-16, "with_the_methods'_highest_and_lowest_ionisation_energies": [1.1e-16, 1.2e-16]}, "kT = 3 eV": {"value": 1e-15, "with_the_methods'_highest_and_lowest_ionisation_energies": [1e-15, 1.1e-15]}, "kT = 5 eV": {"value": 7.6e-15, "with_the_methods'_highest_and_lowest_ionisation_energies": [7.5e-15, 7.7e-15]}, "kT = 10 eV": {"value": 4.4e-14, "with_the_methods'_highest_and_lowest_ionisation_energies": [4.3e-14, 4.4e-14]}}, "on_G₀W₀'s_levels": {"G₀W₀_levels_[binding_eV,kinetic_eV,electrons,make-up]": [[9.9, 39.7, 1, "53% S 3p, 27% O 2p"], [11.9, 46.7, 1, "51% O 2p, 29% Cl 3p"], [12.3, 47.9, 1, "52% O 2p, 30% Cl 3p"], [12.4, 31.6, 1, "76% Cl 3p, 21% O 2p"], [12.6, 27.8, 2, "88% Cl 3p"], [13.1, 32.4, 1, "76% Cl 3p, 20% O 2p"], [14.6, 32.7, 1, "42% S 3p, 39% O 2p"], [15.5, 44.2, 1, "48% O 2p, 28% S 3p"], [15.9, 44.6, 1, "49% O 2p, 29% S 3p"], [16.2, 39.1, 2, "44% O 2p, 34% S 3p"], [16.6, 40.4, 1, "39% O 2p, 26% Cl 3p"], [20.9, 33.2, 1, "41% S 3s"], [21.7, 32.2, 1, "42% S 3s"], [26.8, 18.8, 2, "72% Cl 3s"], [32.8, 58.2, 1, "57% O 2s, 22% S 3s"], [33.5, 60.2, 1, "59% O 2s, 22% S 3s"], [524.3, 793.9, 2, "100% O 1s", "DFT's"]], "BEB_cross_section_Å²": {"10 eV": 0.0081, "12 eV": 0.133, "15 eV": 0.873, "20 eV": 2.58, "30 eV": 5.13, "50 eV": 7.36, "70 eV": 7.89, "100 eV": 7.75, "200 eV": 6.21, "500 eV": 3.66, "1000 eV": 2.22}, "its_peak": {"eV": 77, "Å²": 7.92}, "BEB_rate_coefficient_for_Maxwellian_electrons_m³_per_s": {"kT = 2 eV": 1.3e-16, "kT = 3 eV": 1.2e-15, "kT = 5 eV": 9e-15, "kT = 10 eV": 5.1e-14}, "agreement": "Its first level, at 9.86 eV, is 1% above ωB97M-V's vertical ionisation energy. Its peak is 12% above that on Hartree–Fock's levels, and its rate at kT = 3 eV is 18% above theirs."}, "in_ωB97M-V": {"dipole_moment_D": 1.6, "mean_polarisability_Å³": 5.97}, "atoms_in_ωB97X-D3(BJ)_Å": "S 0.000 0.000 0.000; O -0.130 -1.337 0.574; Cl 1.958 0.571 0.060", "run_times": ["ωB97X-D3(BJ) relaxations of a neutral species, with its vibrations, and its single points in four functionals and with spin–orbit coupling, and its ions at that structure, its Hartree–Fock orbitals and its dipole in small fields, in PySCF (3 atoms): 111 s on 4 vCPUs (AMD EPYC).", "ωB97X-D3(BJ) single points of a neutral and its cation, with the neutral's Hartree–Fock orbitals and G0W0 levels, in PySCF (3 atoms): 23 s on 4 vCPUs (AMD EPYC)."]}